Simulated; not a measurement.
{"film": "Ni2Si", "face": "δ-Ni₂Si(100)", "precursor": "Ni(EtCp)2", "co_reactants": ["Si2H6"], "abbreviations": {"EtCpH": "1-ethylcyclopentadiene, C7H10", "EtCp": "ethylcyclopentadienyl, C7H9"}, "about": "A calculated cycle of thermal atomic layer deposition (ALD), in growth on one face of the film itself, so it says nothing of nucleation on another material. Its values are calculated, and use a measurement only where they say so. The precursor and the process may never have been tried, and volatility wasn't calculated. * marks an adsorbed species, (g) a gas and (s) a solid. Formulas show which atoms are joined, and no multiple bonds.", "caveat": "In rev-vdW-DF2's tests of this slab with Cl, CO and an adatom, a finer k-mesh than the energies' moved an energy of adsorption by up to 0.007 eV (0.5%), a wider cell (where the site was the same) by 0.009 eV (0.7%), and more held layers by 0.07 eV (5.0%), where the percentages are of those energies' mean size. The film is taken to be this form of the crystal, though it may grow in another, or be amorphous.", "series": ["Thermal ALD on δ-Ni₂Si(100) with Si2H6, in which the metal's precursor changes", "Thermal ALD on δ-Ni₂Si(100) from Ni(EtCp)2, in which the co-reactant changes", "Thermal ALD from Ni(EtCp)2 and Si2H6, in which the film or its face changes"], "conditions": "Ni(EtCp)2 at 10 Pa for 2 s, then Si2H6 at 100 Pa for 10 s, each followed by 5 s in vacuum.", "method": {"slab": "The slab was cut from the crystal at rev-vdW-DF2's lattice (a = 5.016, b = 3.715, c = 7.040 Å), and is 6.9 Å thick, with its lowest 44% of atoms held and Ni outermost. In rev-vdW-DF2 it had the lowest surface energy, by only 1 to 3%, of 57 endings of 9 low-index faces that aren't polar, each in its smallest cell, at chemical potentials midway between those of the film's equilibria with its two neighbouring solids.", "dft": "Plane-wave PAW DFT in our DFT code. Each adsorbed fragment and each step was calculated alone on a slab about 11 to 14 Å wide. Learned potentials proposed poses and paths, and rev-vdW-DF2 gave the structures and the adsorbates' harmonic vibrations. r²SCAN+rVV10, optB88-vdW and RPBE are single points on those. optB88-vdW is close kin to rev-vdW-DF2, so their agreement shows little. RPBE has no dispersion, and can leave a molecule unbound on those structures, which acts as a false barrier to its landing, so its kinetics means little for bulky precursors.", "network": "The steps were listed by rule: the loss of each ligand, the scissions of small fragments, chosen transfers of H and of ligands, and the ways to volatile products. A step outside that list may be faster. A metal complex or silane that any of our cycles doses is taken only in the pose in which it lands, even where a step makes it on the face. Some have a form that is lower by 0.2 to about 2 eV, so such a step can be far too slow. A larger ligand breaks down only by the one or two routes that a rough search with the learned potential PET-MAD found easiest, and takes H in one order. That choice matters: for one Ru precursor, adding other cycles' carbon fragments cut the growth 7 to 600 times, and the precursor's own deposition thousands of times.", "rates": "Harmonic transition-state theory, on the adsorbates' own modes less a saddle's lowest, with those under 50 cm⁻¹ raised to that, and ideal gases with their full entropy. There's no tunnelling, and equivalent paths count once. Diffusion and a molecule's landing in its adsorbed state are assumed to have no barrier. An atom joins or leaves a solid, with no barrier, as a bare adatom. On a flat face a lone one usually lies well above the solid, so the last ligand may leave more easily at a real step or island. A metal atom can also do so with one of the face's O, as at a kink, and in a further run with one halogen. Either can give etching, which may or may not be real. Where DFT's layers of a compound film's own elements, or of Al or Zn, gather into islands, atoms also pass straight between those and the solids, which can speed etching as well as growth, though a step's values are a lone adatom's. Other atoms first have to leave theirs.", "simulation": "Our own mean-field rate equations, with 15 sites a nm² and nothing fitted to measurements, ran from the clean face for up to 100 cycles. Residues can go on building up for thousands, so even a growth that isn't marked as still changing may later fall, or stop. By-products never return, one with a metal, Si or B but no C or H leaves no faster than its vapour pressure in that functional allows (where it isn't also a reactant, and the calculated solids and 100 Pa of O2 can make it up; RPBE's is often many powers of ten above the others', and can give false etching), and the face keeps its structure. In a cycle, residues stay on top and block the face, and a solid that their chemical potentials favour is only noted. The precursor was also run by itself, on the steps that all its cycles on this face share, and once more with its metal's carbides, nitrides, oxides and phosphides free to grow and one atomic layer of the film within reach. Any carbon of its own can also become graphite, with no barrier, in a third such run, and in no other. In those three its own O, and its N except on a nitride, are crowded as its other fragments are. No other solid has a surface of its own, so the model can miss the growth of an oxide that ends a real window. The cycles ended sooner only where they repeated exactly, or were very slow to integrate. Any others are marked as still changing if their deposit varied by over 5% plus 0.005 atoms a nm² in the last 30, unless they swing. A swing's mean can depend on the time steps. The metal and each calculated compound of the film's two elements can grow, with no barrier to nucleation or to mixing, though a bare metal atom reaches a compound only through its pure solid, and one atomic layer of the earlier film can react in each cycle, or in the whole of a reactant's run by itself. Many windows rest on that depth. Si or B that nothing takes up stays adsorbed, so its dose limits itself by assumption. Bare foreign adatoms that are under 1e-20 a site name no solid, unless the face also holds islands of them, or bare carbon chains.", "crowding": "A fragment's binding weakens as in DFT's layers of it, or of one with the same two or more atoms other than H, and steeply beyond the densest, which a small cell can make too sharp for a large ligand. Any other, and NH3, is raised by the layer's spreading pressure times its van der Waals footprint, and if it's volatile by at most its binding. Any attraction in DFT's layers is left out, unless single atoms gather into islands. A gas with a calculated vapour pressure counts as volatile above 1e-4 Pa, a sharp switch that can itself start or stop the growth. Only this cycle's own layers lend their curves, so another cycle on this face may crowd the same fragment differently. A molecule that may lie on top of the layer takes almost no room, so one that evaporates slowly can pile up past a layer. A metal complex's saddle is raised as its reactants are, and any other by the mean of its two sides. There are no hydrogen bonds between unlike species, so NH3 and H2O are hindered too much. In 5678 of our rev-vdW-DF2 calculations of a fragment or a saddle in a layer of another, made after this rule was chosen, the mean rise was 0.52 eV, and 0.80 eV by this rule, whose mean error was 0.50 eV (77% of the rises' mean size). 40% of those layers were of O, CO, Cl or F, and 75% on pure metals. A full layer can jam, since a step's products need their whole size in it, which can give a false lack of growth. Growth can be very sensitive to those sizes: making one residue 7% smaller cut one cycle's a hundredfold, and giving fragments that differ only in H their own sizes, in place of one, moved some onsets by over 200 K, in several functionals alike. The model also assumes that H crowds only H, that bare metal atoms crowd only each other, that a co-reactant's own O, N, halogen, Si, B, Al or Zn species crowd only each other (but for O beside a halide or oxide precursor), and that all the rest crowd each other. In DFT's layers those groups do crowd each other. The assumption stands in for a real layer's defects and for reactions on top of it, so the groups' amounts can add up to more than a real face holds. One further run has a single group. Where a layer was calculated in two cells, and its lone fragment binds more strongly in the wider one than in the narrower, that gain is left out, as is any smaller repulsion."}, "checks_against_measurements": ["This model missed our pass mark against published processes (70% of each outcome right, and temperatures within 50 K, better than guessing their median and 75% in order). So did an earlier version, whose cases guided its changes. It ran at its own doses, on flat faces, and is fitted to no case, but wasn't built blind to any. Growth counted, self-limited or not, at any temperature that the paper tried, unless one foreign solid stayed favoured. The figures are rev-vdW-DF2's. Its new cases are too few for a pass. Of 6 processes that grew the metal, it grew it in 3, but all of those are just old cases with one more dose. In 6 that grew an oxide or a nitride, it grew no metal, but nothing else either. For 7 precursors, its temperatures of decomposition were a mean 219 K from the published ones (42% of the absolute temperature; +162 K with its sign), or 120 K (23%; +40 K) if their carbon can become graphite, against 85 K for guessing their median. Many of the published ones are only upper bounds, and one is disputed. On the old cases, which are no test of the changes, it grew the metal in 19 of the 24 that did (RPBE in 4, and rev-vdW-DF2 in 2 if every adsorbate crowds every other), and wrongly in 3 of the 11 that didn't. It was off by 78 K (16%; +58 K) in 18 lowest reported temperatures of growth, against 47 K for guessing, and by 267 K (50%; +255 K) in 8 of decomposition, or 126 K (24%; +37 K) with graphite, against 86 K. Temperatures outside 50 to 650 °C count as those ends, and without graphite 9 of the 15 precursors didn't decompose below 650 °C. Most of the processes that grew the metal burn the ligands of Ru, Rh or Ir, and none confirms the model's growth from a chloride, or of a silicide or an aluminide.", "Against the tabulated enthalpies of 26 whole reactions of 12 precursors (halides, carbonyls and RuO₄), for each molecule of precursor, the mean absolute error was 1.57 eV (47% of the mean size) in rev-vdW-DF2, 1.59 (47%) in r²SCAN+rVV10, 1.94 (57%) in optB88-vdW and 1.76 (52%) in RPBE. Every one was too far uphill in every method, so the methods' spread doesn't show this error. VASP repeated three of them in all but RPBE, and was a further 0.05 to 0.36 eV uphill (2% to 13% of the error). In rev-vdW-DF2, 93 differences between them of over 0.3 eV (5.1 on average) were 15% off, and 95% had the right sign. So rev-vdW-DF2 missed our pass mark (0.5 eV and 15%). For 3 that burn two precursors' ligands, the mean absolute error was 5.53 eV (8.9% of the mean size) in rev-vdW-DF2, 4.46 (7.1%) in r²SCAN+rVV10, 5.67 (9.1%) in optB88-vdW and 4.88 (7.8%) in RPBE. So rev-vdW-DF2 missed our pass mark (the same).", "Against 15 barriers of small molecules on Ru, Rh, Ir and NiAl, derived from measurements (three are those of functionals that match molecular beams, one of them RPBE), the mean absolute error was 0.41 eV (46% of the mean size) in rev-vdW-DF2, 0.50 (55%) in r²SCAN+rVV10, 0.35 (39%) in optB88-vdW and 0.16 (18%) in RPBE. On average rev-vdW-DF2 put the 7 from the gas 0.56 eV (77%) too low, the 5 splittings on the surface 0.29 eV (31%) too low and the 3 recombinations 0.28 eV (22%) too high. In rev-vdW-DF2, 29 differences between them of over 0.2 eV (0.87 on average) were 58% off, and 86% had the right sign. So rev-vdW-DF2 missed our pass mark (0.2 eV and 25%, with differences under 50% off and 85% right in sign). RPBE met it. Trends between faces are barely tested. No measured case had a halogen, a precursor or a large ligand, or was on Mo or a silicide.", "Against 9 binding energies of H, O and small molecules on Ru, Rh and Ir, derived from measurements, the mean absolute error was 0.33 eV (29% of the mean size) in rev-vdW-DF2, 0.49 (43%) in r²SCAN+rVV10, 0.33 (29%) in optB88-vdW and 0.29 (25%) in RPBE. In rev-vdW-DF2, all of them were too strong. RPBE's error is mostly that of NH₃ and two alkanes, which it binds too weakly or not at all. In rev-vdW-DF2, 7 differences between them of over 0.2 eV (0.61 on average) were 25% off, and 100% had the right sign. So rev-vdW-DF2 missed our pass mark (0.2 eV and 25%, with differences under 50% off and 85% right in sign). Trends between faces are barely tested. No measured case had a halogen, a precursor or a large ligand, or was on Mo or a compound."], "this_network": {"fragments": 60, "steps": {"with a saddle": 76, "with an estimated top": 2}, "layers": 11}, "how_steps_are_given": "Each functional's list is the reaction energy and the barrier (electronic, in eV), and log10 of the rate constant per second at 200, 300 and 400 °C. All are for the bare face, and count from reactants that lie apart, so crowding changes them. A rate is the constant times each reactant's coverage, and a landing's is for one site at its dose's pressure. The bonds and the prefactor are rev-vdW-DF2's, and the prefactor goes with the electronic barrier at 300 °C. The lists of fastest steps rank only scissions, chosen transfers and desorption, and not additions or most other reverse steps, which may be faster.", "cycle": {"simulation": "rev-vdW-DF2's at 200 °C", "outcome": "unlimited growth, off the film's composition, with solid C favoured", "its last cycle's balance for each Ni atom, to two figures, without traces but with side reactions, which an endless supply of gas can make huge": "Ni(EtCp)2(g) + Si2H6(g) → NiSi2(s) + cyclo[C(CHCH3)CHCHCHCH](g) + cyclo[C(CCH2)CHCHCHCH](g) + 5 H2(g)", "doubt": "For its gases to leave at 200 °C, the model's crowding has to weaken their binding: cyclo[C(CCH2)CHCHCHCH]'s by at least 1.1 eV. On a real face they may stay, or react in another way.", "route": "One closed route along that cycle's net flows, for one unit of NiSi2. Others run beside it, so its net reaction needn't be the balance.", "net": {"reaction": "Ni(EtCp)2(g) + Si2H6(g) → NiSi2(s) + 2 cyclo[C(CHCH3)CHCHCHCH](g) + 4 H2(g)", "electronic energy, and free energy at 200, 300 and 400 °C with each gas at 1 bar, in eV": {"rev-vdW-DF2": [-0.11, -2.8, -3.28, -3.76], "r²SCAN+rVV10": [0.51, -2.18, -2.66, -3.14], "optB88-vdW": [0.13, -2.56, -3.03, -3.52], "RPBE": [-0.02, -2.71, -3.18, -3.66]}, "agreement": "The functionals agree on the sign at 300 °C, where they differ by up to 0.62 eV, or 20% of its mean size.", "by_other_methods": {"about": "Enthalpy at 298 K, partly from measurement. The gases and the solid's free atoms are in each method, in Gaussians, with rev-vdW-DF2's vibrations. The atoms condense by their elements' measured enthalpies of sublimation (CRC Handbook, 2000), and a compound forms from its elements in rev-vdW-DF2. It has no spin–orbit coupling, whose lowering of a heavy atom would put deposition further downhill. No rate or simulation uses it. Against the tabulated enthalpies of 12 reductions of gaseous halides and oxides by H₂, the mean absolute error was 0.46 eV (20% of the mean size) in ωB97M-V, 0.55 (23%) in ωB97M(2) and 0.35 (15%) in CCSD(T). So ωB97M-V missed our pass mark (0.5 eV and 15%). On the 26 reactions by which the slabs' methods were checked, the mean absolute error was 0.72 eV (21% of the mean size) in ωB97M-V, 0.85 (25%) in ωB97M(2) and 0.32 (9.4%) in CCSD(T). On the 3 that burn ligands, the mean absolute error was 1.68 eV (2.7% of the mean size) in ωB97M-V, 1.68 (2.7%) in ωB97M(2) and 0.32 (2.1%) in CCSD(T) (on the 1 that gave a value). No scored case had Rh or Ir. The double hybrid ωB97M(2) can break down on Ni and Co complexes: it gives 4.0 eV for Ni(CO)4 → Ni + 4 CO, over twice CCSD(T)'s 1.9. No scored case had Co.", "enthalpy_at_25_°C_eV": {"ωB97M-V": 0.02, "ωB97M(2)": 0.86}}}, "doses": [{"dose": "Ni(EtCp)2", "sum": "Ni(EtCp)2(g) + 2 Si* → NiSi2(s) + 2 cyclo[C(CHCH3)CHCHCHCH](g) + H2(g)", "steps": [{"step": "Ni(EtCp)2(g) → Ni(EtCp)2*", "rev-vdW-DF2": [-2.1, 0.0, 3.7, 3.7, 3.6], "r²SCAN+rVV10": [-2.01, 0.0, 3.7, 3.7, 3.6], "optB88-vdW": [-2.1, 0.0, 3.7, 3.7, 3.6], "RPBE": [-0.35, 0.0, 0.2, -0.3, -0.6]}, {"step": "Ni(EtCp)2* → Ni(cyclo[C(CHCH3)CHCHCHCH])(EtCp)* + H*", "rev-vdW-DF2": [-2.4, 0.61, 7.2, 8.1, 8.8], "r²SCAN+rVV10": [-2.62, 0.62, 7.2, 8.1, 8.8], "optB88-vdW": [-2.1, 0.68, 6.5, 7.6, 8.3], "RPBE": [-1.24, 0.57, 7.6, 8.5, 9.1], "bonds_at_the_saddle": "C–H 1.54 Å", "log10_prefactor": 13.5}, {"step": "Ni(cyclo[C(CHCH3)CHCHCHCH])(EtCp)* → Ni(EtCp)* + cyclo[C(CHCH3)CHCHCHCH]*", "rev-vdW-DF2": [-0.22, 7.1, 8.1, 8.8], "r²SCAN+rVV10": [-0.23, 0.54, 7.2, 8.2, 8.8], "optB88-vdW": [-0.23, 0.56, 7.0, 8.0, 8.7], "RPBE": [-0.38, 0.69, 5.6, 6.8, 7.7], "bonds_at_the_saddle": "Ni–C 2.34 Å", "log10_prefactor": 12.9}, {"step": "Ni(EtCp)* → Ni(cyclo[C(CHCH3)CHCHCHCH])* + H*", "rev-vdW-DF2": [-0.26, 0.24, 11.2, 11.5, 11.7], "r²SCAN+rVV10": [-0.21, 0.28, 10.7, 11.1, 11.4], "optB88-vdW": [-0.26, 0.27, 10.8, 11.2, 11.5], "RPBE": [-0.14, 0.32, 10.2, 10.7, 11.0], "bonds_at_the_saddle": "C–H 1.55 Å", "log10_prefactor": 13.5}, {"step": "Ni(cyclo[C(CHCH3)CHCHCHCH])* → Ni* + cyclo[C(CHCH3)CHCHCHCH]*", "rev-vdW-DF2": [0.54, 0.96, 3.2, 4.9, 6.2], "r²SCAN+rVV10": [0.65, 1.02, 2.5, 4.4, 5.7], "optB88-vdW": [0.52, 0.91, 3.7, 5.4, 6.6], "RPBE": [0.48, 0.91, 3.8, 5.4, 6.6], "bonds_at_the_saddle": "Ni–C 2.69 Å", "log10_prefactor": 13.4}, {"step": "cyclo[C(CHCH3)CHCHCHCH]* → cyclo[C(CHCH3)CHCHCHCH](g)", "times": "2", "rev-vdW-DF2": [2.7, 2.7, -9.8, -4.8, -1.4], "r²SCAN+rVV10": [2.99, 2.99, -12.9, -7.4, -3.6], "optB88-vdW": [2.57, 2.57, -8.4, -3.7, -0.4], "RPBE": [1.12, 1.12, 7.0, 9.0, 10.4], "log10_prefactor": 18.9}, {"step": "2 H* → H2*", "rev-vdW-DF2": [-0.04, 0.4, 9.3, 10.1, 10.7], "r²SCAN+rVV10": [-0.05, 0.37, 9.7, 10.4, 10.9], "optB88-vdW": [-0.09, 0.4, 9.4, 10.2, 10.7], "RPBE": [-0.01, 0.47, 8.7, 9.6, 10.2], "bonds_at_the_saddle": "H–H 1.59 Å", "log10_prefactor": 13.7}, {"step": "H2* → H2(g)", "rev-vdW-DF2": [0.58, 0.58, 9.0, 9.9, 10.6], "r²SCAN+rVV10": [0.73, 0.73, 7.4, 8.6, 9.5], "optB88-vdW": [0.52, 0.52, 9.7, 10.5, 11.1], "RPBE": [0.37, 0.37, 11.2, 11.7, 12.1], "log10_prefactor": 15.0}, {"step": "Ni* → Ni(s)", "reaction_energy_eV": {"rev-vdW-DF2": -0.06, "r²SCAN+rVV10": -0.2, "optB88-vdW": -0.02, "RPBE": 0.08}}, {"step": "1/2 Ni(s) + Si* → 1/2 NiSi2(s)", "times": "2", "reaction_energy_eV": {"rev-vdW-DF2": -0.05, "r²SCAN+rVV10": -0.16, "optB88-vdW": -0.03, "RPBE": 0.04}}]}, {"dose": "Si2H6", "sum": "Si2H6(g) → 3 H2(g) + 2 Si*", "steps": [{"step": "Si2H6(g) → Si2H6*", "rev-vdW-DF2": [-3.0, 0.0, 5.0, 5.0, 4.9], "r²SCAN+rVV10": [-3.45, 0.0, 5.0, 5.0, 4.9], "optB88-vdW": [-2.71, 0.0, 5.0, 5.0, 4.9], "RPBE": [-2.06, 0.0, 5.0, 5.0, 4.9]}, {"step": "Si2H6* → SiH3SiH2* + H*, with no saddle by assumption", "note": "Many starts of Si2H6* fell apart as they relaxed on the learned potential PET-MAD, so the simulation lets it split and rejoin with no saddle, beside any path that has one. DFT didn't test that.", "reaction_energy_eV": {"rev-vdW-DF2": -0.13, "r²SCAN+rVV10": -0.14, "optB88-vdW": -0.1, "RPBE": -0.1}}, {"step": "SiH3SiH2* → SiH2* + SiH3*", "rev-vdW-DF2": [-0.35, 0.37, 9.0, 9.6, 10.0], "r²SCAN+rVV10": [-0.5, 0.41, 8.6, 9.3, 9.7], "optB88-vdW": [-0.21, 0.39, 8.8, 9.4, 9.9], "RPBE": [-0.21, 0.42, 8.4, 9.1, 9.6], "bonds_at_the_saddle": "Si–Si 3.44 Å", "log10_prefactor": 12.9}, {"step": "SiH3* → SiH2* + H*", "rev-vdW-DF2": [0.37, 0.37, 9.9, 10.5, 11.0], "r²SCAN+rVV10": [0.43, 0.43, 9.4, 10.1, 10.7], "optB88-vdW": [0.39, 0.41, 9.6, 10.3, 10.8], "RPBE": [0.35, 0.37, 9.9, 10.5, 11.0], "bonds_at_the_saddle": "Si–H 2.37 Å", "log10_prefactor": 13.8}, {"step": "SiH2* → SiH* + H*", "times": "2", "rev-vdW-DF2": [0.03, 0.34, 10.3, 10.8, 11.2], "r²SCAN+rVV10": [0.02, 0.41, 9.5, 10.2, 10.7], "optB88-vdW": [0.06, 0.37, 9.9, 10.5, 10.9], "RPBE": [-0.06, 0.3, 10.6, 11.1, 11.5], "bonds_at_the_saddle": "Si–H 2.30 Å", "log10_prefactor": 13.8}, {"step": "SiH* → Si* + H*", "times": "2", "rev-vdW-DF2": [-0.02, 0.22, 11.4, 11.7, 12.0], "r²SCAN+rVV10": [0.17, 0.29, 10.7, 11.1, 11.5], "optB88-vdW": [0.01, 0.29, 10.7, 11.2, 11.5], "RPBE": [-0.05, 0.37, 9.9, 10.5, 10.9], "bonds_at_the_saddle": "Si–H 1.91 Å", "log10_prefactor": 13.7}, {"step": "2 H* → H2*", "times": "3", "values": "as above"}, {"step": "H2* → H2(g)", "times": "3", "values": "as above"}]}]}, "competing_reactions": {"fastest_steps_of_each_reactant_and_ligand": {"Ni(EtCp)2*": [{"step": "Ni(EtCp)2* → Ni(cyclo[C(CHCH3)CHCHCHCH])(EtCp)* + H*", "values": "as above"}, {"step": "Ni(EtCp)2* → Ni(EtCp)* + (EtCp)*", "note": "Its top isn't a converged saddle, but is held where a learned potential's was.", "rev-vdW-DF2": [-2.55, 0.74, 5.6, 6.7, 7.5], "r²SCAN+rVV10": [-2.76, 0.74, 5.5, 6.6, 7.5], "optB88-vdW": [-2.36, 0.83, 4.7, 5.9, 6.8], "RPBE": [-1.74, 1.31, -0.5, 1.6, 3.2], "log10_prefactor": 13.2}, {"step": "Ni(EtCp)2* + H* → Ni(EtCp)* + EtCpH*", "note": "Its top isn't a converged saddle, but is held where a learned potential's was.", "rev-vdW-DF2": [-2.79, 3.0, 4.7, 5.9], "r²SCAN+rVV10": [-2.98, 0.92, 3.5, 5.1, 6.2], "optB88-vdW": [-2.66, 1.03, 2.3, 4.1, 5.4], "RPBE": [-1.97, 1.28, -0.3, 1.9, 3.5], "log10_prefactor": 13.2}, {"step": "Ni(EtCp)2* → Ni(EtCp)2(g)", "rev-vdW-DF2": [2.1, 2.1, -2.2, 1.6, 4.2], "r²SCAN+rVV10": [2.01, 2.01, -1.2, 2.4, 5.0], "optB88-vdW": [2.1, 2.1, -2.1, 1.6, 4.3], "RPBE": [0.35, 0.35, 13.0, 13.1, 13.1], "log10_prefactor": 20.1}], "Si2H6*": [{"step": "Si2H6* → SiH3SiH2* + H*", "rev-vdW-DF2": [-0.13, 0.02, 13.0, 13.1, 13.1], "r²SCAN+rVV10": [-0.14, 0.01, 13.0, 13.1, 13.1], "optB88-vdW": [-0.1, 0.04, 12.9, 12.9, 13.0], "RPBE": [-0.1, 0.03, 12.9, 13.0, 13.0], "bonds_at_the_saddle": "Si–H 2.08 Å", "log10_prefactor": 13.3}, {"step": "Si2H6* → 2 SiH3*", "rev-vdW-DF2": [-0.85, 0.8, 4.6, 6.2, 7.4], "r²SCAN+rVV10": [-1.06, 0.95, 2.9, 4.8, 6.2], "optB88-vdW": [-0.7, 0.67, 5.9, 7.3, 8.3], "RPBE": [-0.66, 0.83, 4.2, 5.9, 7.1], "bonds_at_the_saddle": "Si–Si 3.29 Å", "log10_prefactor": 13.2}, {"step": "Si2H6* → Si2H6(g)", "rev-vdW-DF2": [3.0, 3.0, -14.2, -8.6, -4.7], "r²SCAN+rVV10": [3.45, 3.45, -19.0, -12.5, -8.0], "optB88-vdW": [2.71, 2.71, -11.1, -6.0, -2.5], "RPBE": [2.06, 2.06, -4.2, -0.3, 2.4], "log10_prefactor": 17.8}], "(EtCp)*": [{"step": "(EtCp)* → cyclo[C(CHCH3)CHCHCHCH]* + H*", "rev-vdW-DF2": [-0.07, 8.4, 9.2, 9.7], "r²SCAN+rVV10": [-0.08, 0.54, 8.5, 9.3, 9.8], "optB88-vdW": [0.04, 0.67, 7.2, 8.2, 8.9], "RPBE": [0.12, 0.76, 6.1, 7.3, 8.1], "bonds_at_the_saddle": "C–H 1.67 Å", "log10_prefactor": 14.0}]}, "the_precursor_alone": {"about": "One dose and purge of the precursor on the clean face at 400 °C, in rev-vdW-DF2's simulation.", "gases_given_off_less_taken_up_per_nm2": {"H2(g)": 210, "cyclo[C(CCH2)CHCHCHCH](g)": 140, "Ni(EtCp)2(g)": -71, "cyclo[C(CHCH3)CHCHCHCH](g)": 2.8, "C2H2(g)": 0.036, "CH3CCH(g)": 0.0056}, "left_on_each_nm2": {"Ni*": 3.9, "cyclo[C(C)CHCHCHCH]*": 2.5, "CHCC*": 0.48, "C2*": 0.24, "CHCHC*": 0.087}, "one_of_its_routes": "Ni(EtCp)2(g) → Ni(s) + 2 cyclo[C(CCH2)CHCHCHCH](g) + 3 H2(g)", "steps": [{"step": "Ni(EtCp)2(g) → Ni(EtCp)2*", "values": "as above"}, {"step": "Ni(EtCp)2* → Ni(cyclo[C(CHCH3)CHCHCHCH])(EtCp)* + H*", "values": "as above"}, {"step": "Ni(cyclo[C(CHCH3)CHCHCHCH])(EtCp)* → Ni(EtCp)* + cyclo[C(CHCH3)CHCHCHCH]*", "values": "as above"}, {"step": "Ni(EtCp)* → Ni(cyclo[C(CHCH3)CHCHCHCH])* + H*", "values": "as above"}, {"step": "Ni(cyclo[C(CHCH3)CHCHCHCH])* → Ni* + cyclo[C(CHCH3)CHCHCHCH]*", "values": "as above"}, {"step": "cyclo[C(CHCH3)CHCHCHCH]* → cyclo[C(CHCH2)CHCHCHCH]* + H*", "times": "2", "rev-vdW-DF2": [0.17, 0.73, 6.0, 7.1, 8.0], "r²SCAN+rVV10": [0.15, 0.69, 6.4, 7.5, 8.3], "optB88-vdW": [0.19, 0.78, 5.4, 6.7, 7.6], "RPBE": [0.21, 0.81, 5.1, 6.4, 7.4], "bonds_at_the_saddle": "C–H 1.63 Å", "log10_prefactor": 13.6}, {"step": "cyclo[C(CHCH2)CHCHCHCH]* → cyclo[C(CCH2)CHCHCHCH]* + H*", "times": "2", "rev-vdW-DF2": [0.89, 1.1, 2.6, 4.4, 5.7], "r²SCAN+rVV10": [0.88, 1.1, 2.6, 4.4, 5.7], "optB88-vdW": [1.02, 1.2, 1.5, 3.5, 4.9], "RPBE": [0.99, 1.29, 0.6, 2.7, 4.3], "bonds_at_the_saddle": "C–H 1.96 Å", "log10_prefactor": 14.0}, {"step": "cyclo[C(CCH2)CHCHCHCH]* → cyclo[C(CCH2)CHCHCHCH](g)", "times": "2", "rev-vdW-DF2": [3.0, 3.0, -12.3, -6.8, -3.0], "r²SCAN+rVV10": [3.34, 3.34, -15.9, -9.8, -5.6], "optB88-vdW": [2.8, 2.8, -10.2, -5.1, -1.6], "RPBE": [1.36, 1.36, 5.2, 7.6, 9.3], "log10_prefactor": 19.5}, {"step": "2 H* → H2*", "times": "3", "values": "as above"}, {"step": "H2* → H2(g)", "times": "3", "values": "as above"}, {"step": "Ni* → Ni(s)", "values": "as above"}]}, "by_thermodynamics": {"about": "Each reactant's most favourable overall reaction by itself or with the film, whatever its rate, among the calculated solids and this network's gases, by rev-vdW-DF2's free energy at 300 °C.", "Ni(EtCp)2": {"reaction": "12/7 Ni2Si(s) + Ni(EtCp)2(g) → 1/7 Ni31Si12(s) + 19/2 C(s) + 9/2 CH4(g)", "electronic energy, and free energy at 200, 300 and 400 °C with each gas at 1 bar, in eV": {"rev-vdW-DF2": [-5.95, -8.02, -8.39, -8.75], "r²SCAN+rVV10": [-5.75, -7.82, -8.19, -8.55], "optB88-vdW": [-6.09, -8.16, -8.53, -8.89], "RPBE": [-5.02, -7.09, -7.47, -7.82]}, "agreement": "The functionals agree on the sign at 300 °C, where they differ by up to 1.06 eV, or 13% of its mean size."}, "Si2H6": {"reaction": "2 Ni2Si(s) + Si2H6(g) → 4 NiSi(s) + 3 H2(g)", "electronic energy, and free energy at 200, 300 and 400 °C with each gas at 1 bar, in eV": {"rev-vdW-DF2": [-1.3, -2.25, -2.41, -2.59], "r²SCAN+rVV10": [-1.14, -2.08, -2.25, -2.43], "optB88-vdW": [-1.09, -2.03, -2.2, -2.38], "RPBE": [-0.76, -1.7, -1.87, -2.04]}, "agreement": "The functionals agree on the sign at 300 °C, where they differ by up to 0.54 eV, or 25% of its mean size."}}, "decomposition_in_the_gas": {"method": "Single points in Gaussian bases in our DFT code, on PBE0-D3(BJ) structures, for the single steps that a search with the learned potential OrbMol-v2 found likeliest. Saddles have transition-state theory's rates, and bonds that break without one a ceiling, from rejoining at every collision. The rates are for 10 Pa of the vapour in 100 Pa of N2, and are forward ones alone, so less is lost where the products rejoin. Surfaces, chains and routes of several steps aren't counted, and can be far faster. Against 5 measured rates of silanes' and aluminium alkyls' eliminations at high pressure, the rates were off by a mean factor of 18.1 in ωB97M-V, 19.8 in PBE0-D3(BJ) and 86.0 in r²SCAN-D4. As free-energy barriers, in ωB97M-V, 8 differences between them of over 0.2 eV (0.68 on average) were 29% off, and 100% had the right sign. So ωB97M-V missed our pass mark (tenfold, with differences under 50% off and 85% right in sign). No transition metal's rate was checked, nor the slowing at low pressure. These rates aren't in the simulation.", "Ni(EtCp)2": {"fastest_at_400_°C": "Ni(EtCp)2 → NiH(EtCp) + cyclo[C(CHCH3)CHCHCHCH]", "log10 of a ceiling on the calculated channels' forward rate per second at 200, 300 and 400 °C": {"ωB97M-V": [-12.8, -8.1, -4.6], "PBE0-D3(BJ)": [-11.4, -7.0, -3.7], "r²SCAN-D4": [-8.5, -4.0, -0.8], "ωB97M(2)": [-11.2, -6.0, -2.4]}}, "Si2H6": {"fastest_at_400_°C": "Si2H6 → SiH4 + SiH2", "doubts": ["Some of these results are doubtful; see the notes after them."], "log10 of the calculated channels' forward rate per second at 200, 300 and 400 °C": {"ωB97M-V": [-7.6, -3.8, -1.2], "PBE0-D3(BJ)": [-9.8, -5.4, -2.5], "r²SCAN-D4": [-9.9, -5.5, -2.6], "ωB97M(2)": [-8.0, -4.1, -1.5], "CCSD(T)": [-8.0, -4.1, -1.5]}, "notes_on_the_results": {"doubts": ["This molecule is one of the check's. At 327 °C and high pressure, ωB97M-V's rate for single molecules is 25 times too fast."]}}}}, "simulated_growth": {"about": "Simulated every 25 °C. Growth is the metal's atoms a nm² in the last cycle, and counts from 0.15. It's unlimited, as in chemical vapour deposition, if it's over 30 or if a dose of the precursor by itself still deposits over a quarter as much after 200 to 1,900 s of it, on the shared steps, which lack any traps or routes that this cycle's add. That deposit may then still be changing, by tenfold or more. What one reactant deposits otherwise is named at about that share, and etching is a net loss of the metal. Such rates assume an endless supply of gas. Self-limited growth needn't be saturated, since the cycle may clear the residues that stop a reactant by itself. A window is where growth is self-limited, the metal's share of the deposit is within 9 at.% of the film's, the precursor doesn't go on depositing with its residues, and no foreign solid is named. One is named only if it's favoured at the end of every dose (in unlimited growth, of the precursor's), among the elements and the incomplete set of compounds, nearly all binary, that were calculated. The face also has to hold over one atom a nm² of each of its foreign elements, even if only in whole ligands, so a solid may be favoured within a window too. Of several, the one that gains most for each of its atoms is named, though another may be more stable. Wherever growth passed those tests as self-limited, up to five cycles were also run with the precursor's dose 100 times as long, and likewise with that of any co-reactant with Al or Zn. The precursor's part of a deposit is its metal, and that co-reactant's is all the rest. Unless that part was then under 4.5 atoms a nm², or under 7.5 times the usual growth, whole runs followed with the dose 10 and 100 times as long, and one that swings gives its mean. A rise from one length to the next is steep if each usual dose's length adds over 0.15 atoms a nm², and over a quarter of the usual growth. Growth doesn't count as self-limited where that part passes 45 atoms a nm² (80 for the precursor on a metal, with a co-reactant of Si or B, or with one of Al or Zn where the precursor alone deposits under 0.15) with or after a steep rise, even if it then levels off. Where the hundredfold dose gave under 45, but over 13.5 and over 22.5 times the usual growth, a dose 1,000 times as long was run too, which counts only if its own rise is steep. All those runs start from the clean face, which a longer dose can poison sooner, so a rise can be missed. The amounts are given up to 400 °C, and not for the further runs. All four functionals put every checked deposition from a halide, a carbonyl or RuO4 too far uphill, by about half of its enthalpy's mean size, so a lack of growth, or etching, may be false even where they agree.", "doubt": "Any metal from the precursor by itself grows at this compound face's rates, though it would soon cover the face, so such growth may be false. At 600 to 625 °C in rev-vdW-DF2 the deposit rises in step with the precursor's dose, though the precursor alone deposits almost nothing. That run has only the shared steps, and may crowd the precursor's own O, N or Si differently, so either result may be false. The precursor's carbon has no sink in the model's main runs, so any that stays shuts the face, and limits the growth by assumption. A lack of deposition by the precursor alone, or a window's upper end, is therefore no sign that it's stable. In the other limit, if its carbon can also become graphite with no barrier, which may be too easy, the precursor alone first goes on depositing at 225 °C in rev-vdW-DF2. Only bare C atoms and chains become graphite, so any other fragments can jam the face, and delay that by over 100 K. Growth counts as self-limited at 425 to 550 °C in rev-vdW-DF2, though it's unlimited at a lower temperature. Only thresholds tell the two apart, so it may still rise in step with the dose. Near or below the simulated amounts of Si*, DFT's layers rebuild the face or react, so their saturation is unsure, and a real face may go on reacting.", "rev-vdW-DF2": {"outcomes": {"50 to 175 °C": "no growth of Ni2Si, with solid C favoured", "200 to 250 °C": "unlimited growth, off the film's composition, with solid C favoured", "275 °C": "unlimited growth, off the film's composition, with solid C favoured; the precursor by itself deposits more if its residues can form Ni3C (which is unstable to its elements at 300 °C, and so stands for an impure film)", "300 to 400 °C": "unlimited growth, off the film's composition, with solid C favoured", "425 to 475 °C": "self-limited growth, off the film's composition, with solid C favoured", "500 °C": "self-limited growth, off the film's composition, with solid C favoured; a dose converts or removes nearly all of the main solid within reach, so the amounts may depend on that assumed depth", "525 to 550 °C": "self-limited growth, off the film's composition, with solid C favoured; a dose converts or removes nearly all of the main solid within reach, so the amounts may depend on that assumed depth; the precursor by itself deposits more if its residues can form Ni3C (which is unstable to its elements at 300 °C, and so stands for an impure film)", "575 °C": "growth, off the film's composition, with solid C favoured; a dose converts or removes nearly all of the main solid within reach, so the amounts may depend on that assumed depth; the deposit rises steeply with a longer dose of Ni(EtCp)2, to several layers; the precursor by itself deposits more if its residues can form Ni3C (which is unstable to its elements at 300 °C, and so stands for an impure film)", "600 to 625 °C": "growth, off the film's composition, with solid C favoured; a dose converts or removes nearly all of the main solid within reach, so the amounts may depend on that assumed depth; the deposit rises steeply with a longer dose of Ni(EtCp)2, to several layers", "650 °C": "unlimited growth, off the film's composition, with solid C favoured; a dose converts or removes nearly all of the main solid within reach, so the amounts may depend on that assumed depth"}, "°C": [100, 150, 200, 250, 300, 350, 400], "Ni in a cycle": [0, 0.042, 0.2, 0.23, 0.39, 1.9, 1.8], "Si in a cycle": [0.0076, 0.084, 0.41, 0.47, 0.79, 3.9, 3.6], "Ni from the precursor alone, with no sink for its carbon": [0, 0.02, 0.13, 0.64, 0.35, 1.6, 0.48], "Ni from the precursor alone, if its residues can form solids, and its carbon graphite, with no barrier": [0, 0.02, 0.13, 0.7, 0.17, 1.5, 8.3], "still_changing_in_the_last_cycle": "250, 325 and 375 to 425 °C", "C left in broken ligands by its first dose": [17, 18, 16, 15, 14, 15, 17], "at_175_°C_where_the_cycles_give_no_growth": {"left_on_each_nm2": {"Si*": 15, "cyclo[C(CHCH2)CHCHCHCH]*": 2.3}, "most_limiting_step": "Ni(EtCp)2* → Ni(cyclo[C(CHCH3)CHCHCHCH])(EtCp)* + H*, in the dose and purge of Ni(EtCp)2. Its barrier on the bare face is 0.61 eV. Made ten times faster both ways, it raises the growth a few cycles later from 0.096 to 0.27, the most of 11 tried that pile up no residue. Over the last 20 of 200 more cycles the mean growth is 0.27 with that haste, and 0.096 without."}}, "r²SCAN+rVV10": {"outcomes": {"50 °C": "no growth of Ni2Si", "75 to 425 °C": "no growth of Ni2Si, with solid C favoured", "450 to 500 °C": "no growth of Ni2Si, with solid SiC favoured", "525 to 650 °C": "no growth of Ni2Si, with solid C favoured"}, "°C": [100, 150, 200, 250, 300, 350, 400], "Ni in a cycle": [0, 0, 0, 0, 0, 0, 0], "Si in a cycle": [0, 0, 0.0087, 0, 0, 0, 0], "Ni from the precursor alone, with no sink for its carbon": [0.0061, 0, 0, 0.021, 0, 0, 0], "Ni from the precursor alone, if its residues can form solids, and its carbon graphite, with no barrier": [0.0061, 0, 0, 0.024, 0, 0, 0], "still_changing_in_the_last_cycle": "250 °C", "C left in broken ligands by its first dose": [16, 16, 16, 16, 16, 18, 18], "at_400_°C_where_the_cycles_give_no_growth": {"left_on_each_nm2": {"Si*": 16, "CHCC*": 1.4, "CHCHC*": 1.4, "cyclo[C(C)CHCHCHCH]*": 1.2}}}, "optB88-vdW": {"outcomes": {"50 to 175 °C": "no growth of Ni2Si, with solid C favoured", "200 to 350 °C": "unlimited growth, off the film's composition, with solid C favoured", "375 to 525 °C": "unlimited growth, off the film's composition, with solid C favoured; a dose converts or removes nearly all of the main solid within reach, so the amounts may depend on that assumed depth", "550 to 625 °C": "unlimited growth, off the film's composition, with solid C favoured; a dose converts or removes nearly all of the main solid within reach, so the amounts may depend on that assumed depth; the precursor by itself deposits more if its residues can form Ni3C (which is unstable to its elements at 300 °C, and so stands for an impure film)", "650 °C": "unlimited growth, off the film's composition, with solid C favoured; the precursor by itself deposits more if its residues can form Ni3C (which is unstable to its elements at 300 °C, and so stands for an impure film)"}, "°C": [100, 150, 200, 250, 300, 350, 400], "Ni in a cycle": [0, 0.021, 0.19, 1.2, 1.0, 3.5, 38], "Si in a cycle": [0.0063, 0.042, 0.39, 2.4, 2.1, 7.0, 77], "Ni from the precursor alone, with no sink for its carbon": [0, 0, 0.13, 1.1, 4.0, 2.6, 26], "Ni from the precursor alone, if its residues can form solids, and its carbon graphite, with no barrier": [0, 0, 0.13, 1.1, 4.2, 3.0, 38], "still_changing_in_the_last_cycle": "275 to 300 and 400 °C", "C left in broken ligands by its first dose": [18, 18, 18, 16, 14, 14, 12], "at_175_°C_where_the_cycles_give_no_growth": {"left_on_each_nm2": {"Si*": 15, "cyclo[C(CHCH2)CHCHCHCH]*": 2.5}, "most_limiting_step": "cyclo[C(CHCH3)CHCHCHCH]* → cyclo[C(CHCH3)CHCHCHCH](g), in the dose and purge of Ni(EtCp)2. Its barrier on the bare face is 2.57 eV. Made ten times faster both ways, it raises the growth a few cycles later from 0.06 to 0.27, the most of 11 tried that pile up no residue. Over the last 20 of 200 more cycles the mean growth is 0.27 with that haste, and 0.06 without."}}, "RPBE": {"outcomes": {"50 to 650 °C": "no growth of Ni2Si"}, "°C": [100, 150, 200, 250, 300, 350, 400], "Ni in a cycle": [0, 0, 0, 0, 0, 0, 0], "Si in a cycle": [0, 0, 0, 0, 0, 0, 0], "Ni from the precursor alone, with no sink for its carbon": [0, 0, 0, 0, 0, 0, 0], "Ni from the precursor alone, if its residues can form solids, and its carbon graphite, with no barrier": [0, 0, 0, 0, 0, 0, 0], "C left in broken ligands by its first dose": [0, 0, 0, 0, 0, 0, 0], "at_400_°C_where_the_cycles_give_no_growth": {"left_on_each_nm2": {"Si*": 15}, "most_limiting_step": "Ni(EtCp)2* → Ni(cyclo[C(CHCH3)CHCHCHCH])(EtCp)* + H*, in the dose and purge of Ni(EtCp)2. Its barrier on the bare face is 0.57 eV. Made ten times faster both ways, it raises the growth a few cycles later from 0.00071 to 0.0071, the most of 12 tried that pile up no residue. Over the last 20 of 200 more cycles the mean growth is 0.0071 with that haste, and 0.00071 without."}}, "rev-vdW-DF2, if every adsorbate crowds every other": {"50 to 275 °C": "no growth of Ni2Si", "300 to 550 °C": "no growth of Ni2Si, with solid C favoured", "575 °C": "no growth of Ni2Si, with solid C favoured; the precursor by itself deposits more if its residues can form Ni3C (which is unstable to its elements at 300 °C, and so stands for an impure film)", "600 to 650 °C": "no growth of Ni2Si; the precursor by itself deposits more if its residues can form Ni3C (which is unstable to its elements at 300 °C, and so stands for an impure film)"}}, "one_simulated_cycle": {"about": "Cycle 100 of rev-vdW-DF2's simulation at 200 °C, on each nm². Only the largest amounts are given.", "doses": [{"dose": "Ni(EtCp)2", "gases_given_off_less_taken_up": {"H2(g)": 0.38, "Ni(EtCp)2(g)": -0.2, "cyclo[C(CHCH3)CHCHCHCH](g)": 0.2, "cyclo[C(CCH2)CHCHCHCH](g)": 0.16}, "left_after_its_purge": {"Si*": 15, "cyclo[C(CHCH2)CHCHCHCH]*": 2.1, "cyclo[C(C)CHCHCHCH]*": 0.23, "CHCC*": 0.065}, "change_in_solids": {"NiSi2(s)": 0.19}}, {"dose": "Si2H6", "gases_given_off_less_taken_up": {"H2(g)": 0.63, "Si2H6(g)": -0.2, "cyclo[C(CCH2)CHCHCHCH](g)": 0.043, "cyclo[C(CHCH3)CHCHCHCH](g)": 0.0058}, "left_after_its_purge": {"Si*": 15, "cyclo[C(CHCH2)CHCHCHCH]*": 2.0, "cyclo[C(C)CHCHCHCH]*": 0.23, "CHCC*": 0.065}, "change_in_solids": {}}]}, "simulated_window_up_to_400_°C": {"rev-vdW-DF2": "none", "r²SCAN+rVV10": "none", "optB88-vdW": "none", "RPBE": "none", "agreement": "No functional has one.", "rev-vdW-DF2, if every adsorbate crowds every other": "none"}}